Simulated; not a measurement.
{"formula": "AgPtO2", "space_group": "P2/m", "property": "point defect", "of": {"defect": "C on O's site", "site": ["O", "2n", 0.4119, 0.5, 0.769]}, "method": {"name": "HSE06 supercell at one k-point, with the atoms held where r²SCAN left them after a search in PBEsol, and corrected for its size", "program": "VASP 6.6.1, with our DFT code for the band gap and the permittivities, and pydefect 0.10.1 for the correction"}, "notes": ["Charges from 0 to −2 were calculated, in a supercell of 72 atoms whose images lie 10.8 Å apart. There, at one mean-value k-point, away from Γ, VASP relaxed nine defect structures with PBEsol, and then, with r²SCAN, the best at each charge that the defect held. A relaxation stops, often at its first step in the second functional, once it is predicted to gain under 4 meV more in the first or 8 meV in the second, and that gain is counted. One that runs out of steps may have up to 50 meV left. The size correction (after Kumagai and Oba) uses a static permittivity of 12.5 to 16.0 by axis. Of two sites it is on the one that is lowest at a charge of −2, by 0.46 eV in PBEsol. Its other charges were started only there, and on another site its levels may differ.", "Only the nearest neighbours are listed, so longer bonds may be left out.", "The remaining notes are on the crystal's structure and ground state.", "r²SCAN puts Cu's and Ag's filled d levels too high, so such a compound's gap is typically 0.8 to 1.5 eV too narrow, and can close."], "caution": "The crystal's structure or ground state is in some doubt; see the notes after the results.", "structure": {"cell": {"a": 6.244, "b": 3.091, "c": 6.358, "beta": 117.71}, "sites": [["Ag", "1a", 0, 0, 0], ["Ag", "1c", 0, 0, 0.5], ["Pt", "1d", 0.5, 0, 0], ["Pt", "1h", 0.5, 0.5, 0.5], ["O", "2m", 0.2666, 0, 0.3667], ["O", "2n", 0.4119, 0.5, 0.769]], "relaxed_in": "r²SCAN", "starting_structure": "a calculated one from the Materials Project"}, "values": {"host_band_gap_eV": 1.66, "stable_charges": [0], "further_charges_may_be_stable": true, "transition_levels": []}, "ground_state": {"method": "r²SCAN", "program": "our DFT code", "energy_above_hull_meV_per_atom": 23, "magnetic_order": "none"}, "notes_on_the_results": {"notes": ["VASP then ran HSE06 on two of the defect's structures and on the perfect cell, with the atoms held. Those are the states that were stable in r²SCAN or might become so, and the hybrid hasn't tested any other charge. The valence-band top is the perfect cell's highest level, moved by r²SCAN's step from its k-point to the true top, and the gap of 1.7 eV is HSE06's by our DFT code. These values leave out spin–orbit coupling, which hardly changes the ground state's gap.", "The defect is neutral at every Fermi level, with no level found in the gap. No positive state was found to be stable in the gap. No negative state was found to be stable in the gap (though the crossing (0/−1) lies only 0.08 eV inside the conduction band).", "Counting from the valence-band top, the study from r²SCAN's energies, in the same gap, has no level in the gap.", "At a charge of 0, it has 3 Pt at 1.89 to 1.95 Å, where O had 3 Pt at 2.02 Å, and lies 0.4 Å off the site.", "No run was made at a positive charge, since the search stops where PBEsol shows no level of the defect's own for more holes, so such a state isn't ruled out.", "The remaining notes are on the crystal's structure and ground state.", "Learned potentials relaxed some other structures of this formula and put them higher, and DFT didn't calculate them, so one may still be lower."], "on_the_method": {"known_error": "Only two deep acceptors' levels were checked, which were 0.06 and 0.13 eV deeper than measured."}}, "run_times": {"this_property": ["Our DFT code, r²SCAN single point (8 atoms, 96 k-points): 9 s on 4 vCPUs (Intel Xeon Platinum 8488C).", "Our DFT code, HSE06 single point with band energies (8 atoms, 150 k-points, bands at 5 k-points): 88 s on 16 vCPUs (AMD EPYC).", "Our DFT code, r²SCAN single point with band energies (8 atoms, 192 k-points, bands at 4 k-points): 9 s on 4 vCPUs (Intel Xeon).", "Our DFT code, r²SCAN DFPT Γ-point phonons, permittivity and Born charges with their ground state (8 atoms, 200 k-points, further k-points of its own for the field's response): 5 s on one H100 GPU.", "pydefect, finite-size charge corrections, 9 runs: 2 s each on 4 vCPUs (AMD EPYC), summing to 18 s.", "Its runs, timed or not, include those on the perfect crystal, and the semilocal search for the defect's structures."]}}